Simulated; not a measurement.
{"conductor": "Mo (bcc)", "grain_boundary": "asymmetric 40.5° boundary (5 -14 3)/(-5 -13 6) (Σ23)", "guest": "C", "series": ["One C atom in each repeat of the asymmetric 40.5° boundary (5 -14 3)/(-5 -13 6) (Σ23) of Mo (bcc)"], "method_of_the_energies": "Plane-wave PAW DFT in our DFT code, at 0 K, without vibrations or spin–orbit coupling. The periodic cell has 288 atoms, and two boundaries about 15 Å apart, which an inversion makes alike. r²SCAN relaxed its atoms (to 0.015 eV/Å, on a coarser mesh, and without the program's test for saddles) and its third vector. The energies are single points on a mesh of 14 k-points in the whole zone, in a single layer along the normal, with a Gaussian smearing of 0.15 eV extrapolated to none, and with the search for lower electronic states on. Those in PBEsol and RPBE are on r²SCAN's structures, scaled evenly to each method's own bulk volume. The plane waves fade out smoothly around 540 eV in r²SCAN, 510 eV in PBEsol and 510 eV in RPBE. The segregation energy is the cost of moving the guest to the boundary from the perfect crystal, so a negative one favours the boundary. In the perfect crystal the guest has the lowest of 2 forms that r²SCAN relaxed, in holes that a learned potential proposed or in an atom's place. That cell is fixed, and has 144 sites and 64 k-points. Any of the host's atoms that are gained or lost count at the bulk's energy. The clean boundary has the same cutoffs and k-points.", "method_of_the_resistance": "Landauer transmission at zero bias between two semi-infinite perfect crystals, from plane-wave PAW DFT in our DFT code, in r²SCAN, PBEsol and LAK (the meta-GGA of Lebeda, Aschebrock and Kümmel), all on one structure. The junction's potential comes from a slab of 433 atoms, with about 15 Å or more of each crystal, k-points that span 38 Å or more, a Gaussian smearing of 0.1 eV and no search for lower electronic states. Each crystal's potential comes from a bulk run of its own. The plane waves fade out smoothly around 540 eV in r²SCAN, 510 eV in PBEsol and 570 eV in LAK. The conductance per area, G, is averaged over the electrons' energies at 300 K, with the atoms at rest, and is summed over 42 inequivalent k-points in r²SCAN, on a fixed mesh of 10×8. With G₁ and G₂ the perfect crystals' ballistic conductances, the specific resistance is 1/G − (1/G₁ + 1/G₂)/2, a formula that takes the arriving electrons' directions to be randomised. 1 fΩ m² is 10⁻¹⁵ Ω m². The junction is one boundary of the periodic cell, cut midway to the next on each side, and not relaxed again. The program's second, refined self-consistent run was left out.", "structure_found_by": "The clean boundary is the lowest that r²SCAN relaxed after a search on learned potentials. The learned potential PET-MAD relaxed one C atom in each of 262 of the boundary's holes, which gave 82 unlike sites that lie within 4 Å of its plane and beside a disturbed atom. This series takes that potential's three lowest, and others spread evenly over its ranks. This one was number 78 from the lowest, and r²SCAN relaxed it, with no annealing. The guests repeat with the cell.", "tests": "For three lone O and C atoms at such boundaries in Ru and Cu, finer meshes at the boundary changed the segregation energy by at most 0.025 eV (2.5%). A finer sum over k-points, with 15 Å of each crystal in place of 11, changed the added resistance by at most 3% of itself. Thicker grains weren't tested with a guest. Without one, grains about 1.7 times as thick changed the resistance by 7% in MoSi2, by 4% in Cu and by under 2% in seven other conductors. On 15 ordered grain boundaries in 11 conductors, 25 Å of each crystal in the slab changed the resistance by at most 0.5%. As a second code, SIESTA with TBtrans repeated 21 of our smaller general boundaries and faults in PBEsol, on the same structures and by the same formula. Of those, 9 had guests, and all were drawn at random. Our DFT code's whole resistance differed from SIESTA's by a median 0.9%, and by at most 19%.", "lab_check": "We found no usable measurement of what a known amount of an impurity adds to a boundary's resistance. On elemental metals' clean boundaries this method missed its lab check, as in earlier studies, since real polycrystals resisted up to several times as much. These energies haven't been compared with measurements.", "geometry": {"chosen": "At random, from the boundaries with unlike planes on the two sides that fit a small periodic cell, are turned by over 15° and lie over 10° from a symmetric one, leaving out those near Σ3 to Σ11. It stands for a general boundary, but isn't a draw from a real film's.", "lower grain": {"plane": "(5 -14 3)", "along_x": "[-1 -1 -3]"}, "upper grain": {"plane": "(-5 -13 6)", "along_x": "[-1 -1 -3]"}, "disorientation_deg": 40.5, "that_smallest_equivalent_rotation's_axis_from_the_boundary's_normal_deg": 90, "sigma": 23, "largest_strain_of_either_grain_in_the_plane_percent": 0.0, "r²SCAN_lattice_constants_A": [3.151, 3.151, 3.151]}, "guests_per_nm2": 0.66, "segregation_energy_eV": {"r²SCAN": -0.16, "PBEsol": -0.14, "RPBE": -0.13}, "resistance": {"r²SCAN": {"specific_resistance_fOhm_m2": 1.02, "conductance_per_fOhm_m2": 0.542, "perfect_crystal's_ballistic_conductance_per_fOhm_m2": {"lower grain": 1.23, "upper grain": 1.21}, "percent_of_channels_reflected": {"lower grain": 55.8, "upper grain": 55.2}, "percent_that_must_reflect_for_want_of_a_channel_at_the_same_wavevector_of_this_cell": {"lower grain": 4.0, "upper grain": 3.0}, "change_in_the_resistance_on_every_other_k_point_percent": 0.9}, "PBEsol": {"specific_resistance_fOhm_m2": 0.978, "conductance_per_fOhm_m2": 0.5635, "perfect_crystal's_ballistic_conductance_per_fOhm_m2": {"lower grain": 1.26, "upper grain": 1.25}, "percent_of_channels_reflected": {"lower grain": 55.4, "upper grain": 54.9}, "percent_that_must_reflect_for_want_of_a_channel_at_the_same_wavevector_of_this_cell": {"lower grain": 4.0, "upper grain": 3.0}, "change_in_the_resistance_on_every_other_k_point_percent": 0.4}, "LAK": {"specific_resistance_fOhm_m2": 1.09, "conductance_per_fOhm_m2": 0.5157, "perfect_crystal's_ballistic_conductance_per_fOhm_m2": {"lower grain": 1.18, "upper grain": 1.16}, "percent_of_channels_reflected": {"lower grain": 56.4, "upper grain": 55.6}, "percent_that_must_reflect_for_want_of_a_channel_at_the_same_wavevector_of_this_cell": {"lower grain": 4.0, "upper grain": 3.0}, "change_in_the_resistance_on_every_other_k_point_percent": 1.1}}, "its_range_across_methods_as_percent_of_their_mean": 10.5, "resistivity_that_one_such_boundary_across_a_line_every_10_nm_would_add_uOhm_cm": {"r²SCAN": 10.2, "PBEsol": 9.78, "LAK": 10.9}, "the_clean_boundary": {"r²SCAN_energy_J_m2": 2.13, "specific_resistance_fOhm_m2": {"r²SCAN": 0.928, "PBEsol": 0.891, "LAK": 0.975}}, "added_resistance": {"fOhm_m2": {"r²SCAN": 0.096, "PBEsol": 0.087, "LAK": 0.111}, "as_percent_of_the_clean": {"r²SCAN": 10.4, "PBEsol": 9.8, "LAK": 11.4}, "agreement": "Every method has the resistance rise.", "fOhm_m2_on_every_other_k_point": {"r²SCAN": 0.096, "PBEsol": 0.088, "LAK": 0.113}}, "the_boundary": {"about": "In r²SCAN, against the perfect crystal with as many atoms. An atom is disturbed if its dozen or so nearest neighbours lie, as a root mean square, over 0.27 Å from their places on either side. Those counts, the distances and the holes are of the host's atoms alone. A guest's neighbours reach to 1.25 times its shortest bond to another element, allowing for the atoms' sizes.", "guests": [{"height_over_the_boundary's_plane_A": 3.4, "neighbours_A": [["Mo", 1.96], ["Mo", 1.98], ["Mo", 2.16], ["Mo", 2.17], ["Mo", 2.18], ["Mo", 2.18]], "Voronoi_volume_A3": 9.3, "Bader_charge_e": -1.56}], "the_guest_in_the_bulk": {"sort": "an added atom", "neighbours_A": [["Mo", 1.95], ["Mo", 1.95], ["Mo", 2.18], ["Mo", 2.18], ["Mo", 2.18], ["Mo", 2.18]], "Voronoi_volume_A3": 9.2, "Bader_charge_e": -1.56}, "farthest_that_a_host_atom_moved_A": 0.54, "with_the_guests": {"repeat's_area_A2": 150.6, "excess_volume_A3_per_A2": 0.27, "disturbed_atoms_per_nm2": 35.2, "thickness_of_their_layer_A": 7.2, "change_in_pairs_within_3.8_A_per_nm2": {"Mo–Mo": -8.0}, "shortest_distances_A": {"Mo–Mo": {"here": 2.43, "in_the_bulk": 2.73}}, "roomiest_hole's_distance_to_its_atoms_A": {"here": 2.15, "in_the_bulk": 1.76}}, "clean": {"repeat's_area_A2": 150.6, "excess_volume_A3_per_A2": 0.23, "disturbed_atoms_per_nm2": 34.5, "thickness_of_their_layer_A": 5.6, "change_in_pairs_within_3.8_A_per_nm2": {"Mo–Mo": -10.6}, "shortest_distances_A": {"Mo–Mo": {"here": 2.42, "in_the_bulk": 2.73}}, "roomiest_hole's_distance_to_its_atoms_A": {"here": 2.12, "in_the_bulk": 1.76}}}, "structure": {"repeat_in_the_plane_A": [[10.4499, 0.0, 0.0], [0.95, 14.4074, 0.0]], "lower_crystal": {"fills_the_heights_below_A": 0.0, "vectors_A": [[-5.225, 0.0, 0.0], [-0.95, -14.4074, 0.0], [0.475, -5.1992, 0.2078]], "atoms_A": [["Mo", 5.462, 9.803, -0.104]]}, "atoms_between_A": [["Mo", 5.932, 4.617, 0.068], ["Mo", 0.709, 4.618, 0.07], ["Mo", 2.138, 13.808, 0.328], ["Mo", 7.366, 13.808, 0.33], ["Mo", 7.835, 8.609, 0.532], ["Mo", 2.611, 8.608, 0.534], ["Mo", 8.315, 3.422, 0.699], ["Mo", 3.087, 3.42, 0.699], ["Mo", 4.512, 12.611, 0.957], ["Mo", 9.737, 12.609, 0.957], ["Mo", 10.214, 7.423, 1.163], ["Mo", 4.99, 7.423, 1.164], ["Mo", 5.463, 2.239, 1.316], ["Mo", 0.237, 2.237, 1.318], ["Mo", 6.884, 11.418, 1.59], ["Mo", 1.664, 11.418, 1.595], ["Mo", 7.36, 6.24, 1.755], ["Mo", 2.136, 6.236, 1.761], ["Mo", 7.843, 1.033, 1.943], ["Mo", 2.62, 1.032, 1.956], ["Mo", 4.031, 10.233, 2.218], ["Mo", 9.259, 10.236, 2.218], ["Mo", 9.741, 5.059, 2.377], ["Mo", 4.514, 5.056, 2.384], ["Mo", 5.935, 14.246, 2.578], ["Mo", 11.17, 14.242, 2.59], ["Mo", 1.188, 9.044, 2.854], ["Mo", 6.418, 9.047, 2.856], ["Mo", 6.887, 3.867, 2.965], ["Mo", 1.659, 3.866, 2.972], ["Mo", 8.316, 13.039, 3.25], ["Mo", 3.085, 13.042, 3.26], ["Mo", 3.552, 7.865, 3.44], ["Mo", 8.773, 7.862, 3.444], ["Mo", 4.044, 2.672, 3.589], ["Mo", 9.277, 2.675, 3.589], ["Mo", 5.435, 11.861, 3.873], ["Mo", 10.663, 11.86, 3.879], ["Mo", 5.953, 6.665, 4.073], ["Mo", 0.727, 6.666, 4.076], ["Mo", 6.427, 1.485, 4.178], ["Mo", 1.197, 1.481, 4.199], ["Mo", 7.831, 10.672, 4.505], ["Mo", 2.614, 10.666, 4.511], ["Mo", 8.291, 5.49, 4.653], ["Mo", 3.071, 5.481, 4.661], ["Mo", 8.827, 0.266, 4.816], ["Mo", 3.585, 0.271, 4.852], ["Mo", 10.2, 9.501, 5.127], ["Mo", 4.977, 9.498, 5.127], ["Mo", 10.694, 4.294, 5.281], ["Mo", 5.48, 4.286, 5.29], ["Mo", 6.881, 13.49, 5.443], ["Mo", 1.66, 13.47, 5.489], ["Mo", 7.85, 3.134, 5.792], ["Mo", 2.623, 3.121, 5.809], ["Mo", 2.126, 8.271, 5.813], ["Mo", 7.349, 8.296, 5.821], ["Mo", 4.542, 7.106, 6.227], ["Mo", 9.742, 7.109, 6.23], ["Mo", 3.992, 12.36, 6.303], ["Mo", 9.194, 12.351, 6.323], ["Mo", 4.977, 1.889, 6.437], ["Mo", 10.222, 1.915, 6.468], ["Mo", 1.055, 11.094, 6.729], ["Mo", 6.276, 11.138, 6.749], ["Mo", 7.48, 0.816, 6.944], ["Mo", 2.206, 0.765, 7.023], ["Mo", 6.799, 5.932, 7.17], ["Mo", 1.594, 5.921, 7.173], ["Mo", 3.584, 9.87, 7.373], ["Mo", 8.784, 9.904, 7.388], ["Mo", 9.111, 4.642, 7.496], ["Mo", 3.939, 4.62, 7.505], ["Mo", 10.945, 13.989, 7.739], ["Mo", 5.951, 14.03, 7.774], ["Mo", 1.392, 3.301, 8.046], ["Mo", 6.608, 3.041, 8.14], ["Mo", 0.847, 8.958, 8.204], ["Mo", 6.021, 9.033, 8.24], ["Mo", 3.974, 7.094, 8.626], ["Mo", 9.309, 7.086, 8.663], ["Mo", 2.288, 12.066, 8.689], ["Mo", 7.401, 11.864, 8.919], ["Mo", 3.935, 2.185, 9.157], ["Mo", 9.165, 2.26, 9.184], ["Mo", 8.612, 14.255, 9.204], ["Mo", 3.513, 14.224, 9.234], ["Mo", 5.433, 4.634, 9.651], ["Mo", 10.59, 4.644, 9.679], ["Mo", 4.611, 11.407, 9.778], ["Mo", 9.747, 11.484, 9.781], ["Mo", 6.772, 6.89, 9.832], ["Mo", 1.54, 6.833, 9.864], ["Mo", 8.305, 9.113, 9.946], ["Mo", 3.067, 9.179, 9.968], ["Mo", 11.09, 13.907, 10.347], ["Mo", 5.901, 13.76, 10.399], ["Mo", 1.105, 1.757, 10.449], ["Mo", 6.306, 1.729, 10.517], ["Mo", 2.594, 4.021, 10.687], ["Mo", 7.802, 4.051, 10.705], ["Mo", 1.514, 11.291, 11.072], ["Mo", 4.001, 6.274, 11.091], ["Mo", 9.203, 6.34, 11.131], ["Mo", 5.406, 8.627, 11.153], ["Mo", 10.687, 8.684, 11.171], ["Mo", 6.86, 10.904, 11.305], ["Mo", 8.286, 13.269, 11.554], ["Mo", 3.071, 13.305, 11.569], ["Mo", 8.712, 1.248, 11.757], ["Mo", 3.51, 1.221, 11.774], ["C", 2.1, 9.597, 11.854], ["Mo", 4.938, 3.481, 12.018], ["Mo", 10.159, 3.492, 12.032], ["Mo", 6.389, 5.826, 12.306], ["Mo", 1.142, 5.766, 12.313], ["Mo", 7.824, 8.156, 12.465], ["Mo", 9.229, 10.483, 12.549], ["Mo", 3.975, 10.446, 12.55], ["Mo", 2.655, 7.853, 12.602], ["Mo", 10.621, 12.813, 12.763], ["Mo", 5.425, 12.746, 12.765], ["Mo", 0.672, 0.707, 12.999], ["Mo", 5.894, 0.685, 13.014], ["Mo", 2.097, 2.978, 13.232], ["Mo", 7.315, 3.001, 13.235], ["Mo", 8.747, 5.31, 13.521], ["Mo", 3.552, 5.223, 13.535], ["Mo", 10.187, 7.638, 13.735], ["Mo", 4.996, 7.613, 13.736], ["Mo", 1.179, 9.944, 13.794], ["Mo", 6.371, 9.93, 13.843], ["Mo", 2.576, 12.28, 14.009], ["Mo", 7.786, 12.256, 14.02], ["Mo", 8.271, 0.199, 14.247], ["Mo", 3.054, 0.172, 14.256], ["Mo", 9.695, 2.491, 14.499], ["Mo", 4.484, 2.462, 14.508], ["Mo", 5.911, 4.795, 14.757], ["Mo", 0.683, 4.778, 14.76], ["Mo", 7.361, 7.136, 14.98], ["Mo", 2.105, 7.078, 15.024], ["Mo", 8.773, 9.444, 15.107], ["Mo", 3.506, 9.414, 15.137]], "upper_crystal": {"fills_the_heights_above_A": 15.226, "vectors_A": [[-5.225, 0.0, 0.0], [-0.95, -14.4074, 0.0], [1.425, 2.3177, 0.2078]], "atoms_A": [["Mo", 8.752, 9.429, 15.122]]}}, "run_times": ["relaxations of the guest in the boundary's holes, on the learned potential PET-MAD (288 atoms): 974 s on 32 vCPUs (AMD EPYC).", "r²SCAN relaxation of the boundary with its guest, in our DFT code (288 atoms): 31 s on one H200.", "r²SCAN single points of the grains' perfect crystals, in our DFT code, 2 runs (1 atoms): 8 to 12 s each on one H200.", "r²SCAN relaxation of the clean boundary, in our DFT code (286 atoms): 16 s on one H200.", "relaxations of the guest in the perfect crystal's holes, on the learned potential PET-MAD (145 atoms): 44 s on 32 vCPUs (AMD EPYC).", "r²SCAN relaxation of the guest in the perfect crystal, in our DFT code, 2 runs (144 to 145 atoms): 14 to 24 s each on one H200.", "r²SCAN single point of the perfect supercell, in our DFT code, 2 runs (144 atoms): 8 to 79 s each on one H200.", "r²SCAN single point of the guest in the perfect crystal, in our DFT code (145 atoms): 89 s on one H200.", "PBEsol relaxation of the bulk, in our DFT code (1 atoms): 7 s on 16 vCPUs (AMD EPYC).", "PBEsol single point of the guest in the perfect crystal, in our DFT code (145 atoms): 55 s on one H200.", "PBEsol single point of the perfect supercell, in our DFT code (144 atoms): 38 s on one H200.", "RPBE relaxation of the bulk, in our DFT code (1 atoms): 9 s on 16 vCPUs (AMD EPYC).", "RPBE single point of the guest in the perfect crystal, in our DFT code (145 atoms): 60 s on one H100.", "RPBE single point of the perfect supercell, in our DFT code (144 atoms): 38 s on one H200.", "r²SCAN single point of the bicrystal with its guests, in our DFT code (288 atoms): 166 s on one H200.", "PBEsol single point of the bicrystal with its guests, in our DFT code (288 atoms): 82 s on one H200.", "PBEsol single points of the grains' perfect crystals, in our DFT code (1 atoms): 18 s on one H200.", "RPBE single point of the bicrystal with its guests, in our DFT code (288 atoms): 103 s on one H200.", "RPBE single points of the grains' perfect crystals, in our DFT code (1 atoms): 10 s on one H200.", "r²SCAN single point of the bicrystal, in our DFT code (286 atoms): 163 s on one H200.", "PBEsol single point of the bicrystal, in our DFT code (286 atoms): 86 s on one H200.", "RPBE single point of the bicrystal, in our DFT code (286 atoms): 91 s on one H200.", "r²SCAN transmission in our DFT code, 2 runs (432 to 433 atoms): 554 to 571 s each on one H200.", "PBEsol transmission in our DFT code, 2 runs (432 to 433 atoms): 512 to 567 s each on one H200.", "LAK transmission in our DFT code, 2 runs (432 to 433 atoms): 610 to 621 s each on one H200.", "r²SCAN relaxation of the boundary with its guests taken out again, in our DFT code (286 atoms): 32 s on one H200."]}